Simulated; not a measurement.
{"formula": "GaAl3O6", "space_group": "P-1", "property": "core-level shift in X-ray photoemission", "of": {"line": "O 1s", "reference": "IrO₂, in space group 136"}, "method": {"name": "r²SCAN without spin–orbit coupling, with a core electron taken out of one atom in a supercell of 80 atoms, and the valence electrons relaxed (ΔSCF). Our own script subtracts the reference crystal's result", "program": "VASP 6.6.1, with our DFT code and pydefect 0.10.1 for a charged supercell's images", "known_error": "In our tests on 16 lines of oxides with a gap, 11 shifts were 0.4 to 1.5 eV above the measured ones, by 1.1 on average, and the others, which were Ti's and those of the narrow-gap Bi₂O₂Se, were up to 0.8 below them."}, "notes": ["The hole leaves the supercell charged. The screening part includes a correction of +0.71 eV for its periodic images, with the electrons' permittivity of 3.1 to 3.2 that our DFT code gives in r²SCAN.", "Counted from the valence band's top, as the known error's measurements of such crystals are too, a shift tells as much of that top as of the atom's charge. Counted from the Fermi level, as most spectra are, the line would lie higher by up to that top's real distance from the conduction band. The top is r²SCAN's, whose error differs between kinds of state, so a small shift between two crystals with unlike tops may be the functional's.", "The sites of O are numbered as the structure lists them, and a value without a site is the mean over its atoms.", "A positive shift is a higher binding energy than the reference's. The initial-state part is from the level's depth in the ground state, and the screening part is positive where the hole is screened less well than in the reference. Satellites, vibrations and surfaces are left out.", "The level's depth is from the crystal's own cell, and the screening part from two runs of the supercell with the same settings, with the hole and without. There the hole's atom is a species of its own, and the others may have softer PAW files.", "The reference was calculated at its measured structure.", "The remaining notes are on the crystal's structure and ground state.", "The gap in r²SCAN is typically 20 to 30% too narrow, by our tests."], "values": {"binding_energy_from_the_valence_band_top_eV": 529.1, "binding_energy_shift_eV": -0.9, "initial_state_part_eV": -3.49, "screening_part_eV": 2.59, "binding_energy_from_the_valence_band_top_by_site_eV": {"O1": 528.87, "O2": 528.75, "O3": 529.12, "O4": 529.17, "O5": 529.38, "O6": 529.31}, "binding_energy_shift_by_site_eV": {"O1": -1.13, "O2": -1.25, "O3": -0.88, "O4": -0.83, "O5": -0.62, "O6": -0.69}, "initial_state_part_by_site_eV": {"O1": -3.84, "O2": -3.71, "O3": -3.52, "O4": -3.46, "O5": -3.27, "O6": -3.14}, "screening_part_by_site_eV": {"O1": 2.71, "O2": 2.46, "O3": 2.64, "O4": 2.63, "O5": 2.65, "O6": 2.45}, "counted_from": "the valence band's top", "reference_counted_from": "the Fermi level"}, "structure": {"cell": {"a": 5.67, "b": 5.864, "c": 6.13, "alpha": 76.17, "beta": 76.28, "gamma": 89.99}, "sites": [["Ga", "2i", 0.2041, 0.2051, 0.181], ["Al", "2i", 0.2035, 0.7043, 0.1822], ["Al", "2i", 0.3173, 0.0799, 0.6822], ["Al", "2i", 0.3179, 0.579, 0.6813], ["O", "2i", 0.1093, 0.3299, 0.6803], ["O", "2i", 0.1165, 0.8329, 0.6678], ["O", "2i", 0.2577, 0.5078, 0.003], ["O", "2i", 0.2586, 0.9907, 0.0034], ["O", "2i", 0.433, 0.6613, 0.3453], ["O", "2i", 0.4389, 0.1643, 0.3518]], "relaxed_in": "r²SCAN", "starting_structure": "an ordered model of a disordered alloy, made by putting other elements into a structure from the Materials Project or the Crystallography Open Database and relaxing it with the learned potential PET-OMat"}, "ground_state": {"method": "r²SCAN", "program": "our DFT code", "energy_above_hull_meV_per_atom": 12, "magnetic_order": "none"}, "run_times": {"this_property": ["Our DFT code, r²SCAN DFPT permittivity and Born charges with their ground state (20 atoms, 48 k-points, further k-points of its own for the field's response): 11 s on 16 vCPUs (AMD EPYC).", "pydefect, image-charge correction: 2 s on 4 vCPUs (Intel Xeon).", "Its runs, timed or not, include those on its reference."]}}